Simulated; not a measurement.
{"formula": "Sr2Au7Sb", "space_group": "P-4m2", "property": "Bader charges", "method": {"name": "r²SCAN, with Bader's analysis of the density", "program": "our DFT code", "known_error": "In our tests on over 100 crystals, our DFT code's and VASP's mean charges of an element differed by 0.01 e in the median, and by about 0.3 e at most, in perchlorates, where our DFT code's match a calculation with all the electrons."}, "notes": ["Sites are numbered by element in the order of the structure's list, and are given only where an element's atoms differ by 0.05 e or more.", "A Bader charge is not an oxidation state: in a salt it's usually smaller, and in an alloy it also counts how the atoms share the space.", "Our own script averages the atoms' charges, and gives any maximum of the density on a bond between two like atoms of a non-metal or metalloid to those atoms.", "Electrons between the atoms, as in an electride, count as an atom's unless the density has a maximum there.", "The values leave out spin–orbit coupling."], "values": {"mean_charges_e": {"Sr": 1.5, "Au": -0.47, "Sb": 0.3}, "charges_of_unlike_sites_e": {"Au1": -0.26, "Au2": -0.26, "Au3": -0.4, "Au4": -0.65, "Au5": -0.53}, "mean_basin_volumes_Å3": {"Sr": 19.0, "Au": 24.3, "Sb": 24.3}}, "structure": {"cell": {"a": 4.289, "c": 12.65}, "sites": [["Sr", "2g", 0, 0.5, 0.2395], ["Au", "1a", 0, 0, 0], ["Au", "1b", 0.5, 0.5, 0], ["Au", "1c", 0.5, 0.5, 0.5], ["Au", "2g", 0, 0.5, 0.6495], ["Au", "2g", 0, 0.5, 0.8584], ["Sb", "1d", 0, 0, 0.5]], "relaxed_in": "r²SCAN", "starting_structure": "a calculated one from the Alexandria database"}, "ground_state": {"method": "r²SCAN", "program": "our DFT code", "energy_above_hull_meV_per_atom": 88, "magnetic_order": "none"}, "run_times": {"this_property": ["Our DFT code, r²SCAN single point with Bader charges (10 atoms, 384 k-points): 48 s on 4 vCPUs (Intel Xeon)."]}}